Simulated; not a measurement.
{"formula": "Rb2TlTeSe", "space_group": "P2_1/m", "property": "orbital make-up of the electronic states", "method": {"name": "r²SCAN+rVV10, with Löwdin's projections of the states", "program": "our DFT code", "known_error": "In our tests on 61 crystals, our DFT code and VASP agreed within 0.05 eV on a centre and 1 point on a share nine times in ten, but another choice of orbitals often changes a share by 10 to 60% of itself, and typically moves a centre by 0.1 eV, or by 0.3 for an early metal's d and 0.7 for a metal's p."}, "notes": ["Our DFT code projects the states on free atoms' orbitals, made orthogonal by Löwdin's method, and our own script averages over energy, so counts and shares are approximate.", "A shell's centre is the mean energy of the middle 80% of its filled states, over all its element's atoms, and its marks are the means around their 10% and 90% points. Its count includes its share of the bonds, so a formally empty shell has one too.", "Energies are from the Fermi level, and states are counted down to −17 eV. A shell may have gaps between its marks, so its centre is a mean and needn't be a level. Weight in a distant band can pull a mark far out, and the centre too.", "Densities of states are of both spins, and are converged to about 5%, except beside narrow peaks and in dips. Those at the Fermi level are averaged over about 0.1 eV, so beside a steep edge they take in its tail.", "The empty d shell of Rb isn't projected on, though those of Ca, Sr and Ba are. So the other atoms' figures take in part of that weight, and can read up to about a fifth higher than they would beside one of those three.", "The rest of the states lies in shells that aren't named, such as most elements' outer s, or in no orbital, as between the atoms. Most metals' empty p shells aren't projected on, so their neighbours' counts and shares take in part of that weight.", "These states are calculated without spin–orbit coupling, which would split Rb 4p, Se 4p, Te 5p and Tl 6p."], "structure": {"cell": {"a": 8.357, "b": 5.582, "c": 8.218, "beta": 92.24}, "sites": [["Rb", "2e", -0.0058, 0.25, 0.2232], ["Rb", "2e", 0.4699, 0.25, 0.153], ["Tl", "2e", 0.6739, 0.25, 0.5576], ["Te", "2e", 0.2917, 0.25, 0.5844], ["Se", "2e", 0.7685, 0.25, 0.8742]], "relaxed_in": "r²SCAN+rVV10", "starting_structure": "a calculated one from the Alexandria database"}, "values": {"filled_shells": {"Rb 4p": {"electrons_per_atom": 6.0, "centre_eV": -11.68, "lower_mark_eV": -12.0, "upper_mark_eV": -11.3}, "Tl 6s": {"electrons_per_atom": 1.6, "centre_eV": -5.94, "lower_mark_eV": -8.9, "upper_mark_eV": -1.8}, "Tl 6p": {"electrons_per_atom": 1.6, "centre_eV": null, "lower_mark_eV": null, "upper_mark_eV": -1.3}, "Te 5s": {"electrons_per_atom": 1.8, "centre_eV": -10.89, "lower_mark_eV": -12.2, "upper_mark_eV": -8.1}, "Te 5p": {"electrons_per_atom": 4.6, "centre_eV": -2.13, "lower_mark_eV": -4.6, "upper_mark_eV": -1.1}, "Se 4p": {"electrons_per_atom": 5.0, "centre_eV": -1.67, "lower_mark_eV": -3.4, "upper_mark_eV": -1.2}}, "states_at_the_fermi_level_per_eV_per_atom": 0.12, "mean_states_per_eV_per_atom_in_ranges_from_the_fermi_level": {"−1.5 to 0 eV": 0.56, "−0.3 to 0 eV": 0.13, "0 to 0.3 eV": 0.13, "0 to 1.5 eV": 0.13}, "shares_at_the_fermi_level_percent": {"Te 5p": 41, "Tl 6s": 25, "Se 4p": 17, "Tl 6p": 10, "Te 5s": 2, "the rest": 6}, "states_at_the_fermi_level_per_eV_per_atom_of_its_element": {"Tl 6s": 0.15, "Tl 6p": 0.062, "Te 5s": 0.014, "Te 5p": 0.25, "Se 4p": 0.1}}, "ground_state": {"method": "r²SCAN+rVV10", "program": "our DFT code", "energy_above_hull_meV_per_atom": 21, "magnetic_order": "none"}, "notes_on_the_results": {"notes": ["Part of Tl 6p lies far down, among the s bands, which pull its lower mark down to −11.8 eV, and can pull its centre too, which comes out at −4.19 eV, so neither is given as a value.", "Within 1.5 eV of the Fermi level the density of states, per eV and atom and averaged over about 0.1 eV, is highest (2.31) at −1.35 eV. It stays above half of that from −1.58 to −1.23 eV, which reaches beyond those 1.5 eV. Within 1.5 eV of the Fermi level it is lowest (0.000) at the upper end of that range."]}, "run_times": {"this_property": ["Our DFT code, r²SCAN+rVV10 single point with density of states (10 atoms, 175 k-points, 768-point k-mesh for the density of states): 1.8 min on 16 vCPUs (Intel Xeon)."]}}